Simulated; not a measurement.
{"material": "Au₁₀In₃ with Pd on 8 of 20 Au sites", "family": "alloyed compounds of solder joints and wire bonds", "design": {"compound": "Au10In3", "pad_additive": "Pd", "pad_percent": 40, "solder_additive": "none", "solder_percent": 30}, "formula": "Au6Pd4In3", "started_from": "a measured structure of the plain compound (Zeitschrift für Metallkunde 73, 463, 1982; Crystallography Open Database 1510356)", "space_group_of_that_start": "P6_3/m", "method": "r²SCAN, at 0 K, with the cell and atoms relaxed and without spin–orbit coupling", "check_against_measurements": {"summary": "For plain compounds the change of volume passed its check against diffraction, where differences between two missed by 1.6 percentage points (root mean square, 106 crystals), or 2.1 for those of Fe and Co (19). So did an additive's effect on it in alloys without Fe or Co, missing by 0.8 in 10 series. The heat was compared with calorimetry on 52 crystals, and on 11 additions, whose effects it missed by 3.7 kJ for each mole of atoms, against a bar of 2.5, and the energy above rivals is unchecked.", "properties": {"change of volume": {"bar": "missed, with an error in an additive's effect of 1.01 percentage points in alloys with Fe or Co, the only ones that missed, against a bar of 1 and 1.7 for predicting no change", "least_change_taken_as_resolved": "2.2 percentage points"}, "heat of reaction": {"bar": "missed, with an error in a change of 11 kJ for each mole of atoms, against a bar of 8 and 27 for predicting no change", "least_change_taken_as_resolved": "11.1 kJ/mol of atoms"}}}, "warnings": "The compound is in the lowest of the ordered structures that were tried, which isn't always the one that is known, and it may form only when hot or under pressure. Most measured compounds of Cu, Ni, Fe and Co give out more heat than is calculated, so a positive heat needn't mean that one doesn't form. The rivals are the elements and a list of binary compounds, calculated in the same way, with no solid solutions or ternary compounds. Phonons aren't tested.", "volume_change_on_forming_from_the_solid_elements_percent": -8.07, "heat_of_formation_kJ_per_mole_of_atoms": -31.32, "energy_above_its_rivals_kJ_per_mole_of_atoms": -0.82, "rivals_lowest_mixture_by_shares_of_the_atoms": {"Au": 0.308, "Au10In3": 0.2, "Pd5In3": 0.492}, "largest_move_of_an_atom_on_relaxing_angstrom": 0.16, "largest_strain_of_the_cells_shape_percent": 2.4, "passes_the_test_of_stability": true, "test_of_stability": "On relaxing, no atom moves by over 0.6 Å and the cell's shape strains by at most 12%. The crystal also lies at most 5 kJ for each mole of atoms above its rivals, or, if the compound without additives already lies above its own rivals, at most 5 kJ more than that.", "volume_cubic_angstrom_per_atom": 17.235, "density_g_per_cm3": 14.466, "structure_before_relaxing": {"cell_angstrom": [[10.4644, 0.0, 0.0], [0.0, 4.7521, 0.0], [-5.2322, 0.0, 9.0624]], "symbols": ["Au", "Pd", "Pd", "Au", "Au", "Pd", "Pd", "Pd", "Pd", "Pd", "Au", "Au", "Au", "Au", "Au", "Au", "Au", "Au", "Au", "Pd", "In", "In", "In", "In", "In", "In"], "fractional_positions": [[0.66667, 0.5, 0.33333], [0.33333, 0.0, 0.66667], [0.5893, 0.5, 0.0236], [0.4107, 0.0, 0.9764], [0.5657, 0.0, 0.5893], [0.4343, 0.5, 0.4107], [0.9764, 0.5, 0.5657], [0.0236, 0.0, 0.4343], [0.1269, 0.5, 0.1774], [0.8731, 0.0, 0.8226], [0.9495, 0.0, 0.1269], [0.0505, 0.5, 0.8731], [0.8226, 0.5, 0.9495], [0.1774, 0.0, 0.0505], [0.207, 0.5, 0.4862], [0.793, 0.0, 0.5138], [0.7208, 0.0, 0.207], [0.2792, 0.5, 0.793], [0.5138, 0.5, 0.7208], [0.4862, 0.0, 0.2792], [0.364, 0.5, 0.105], [0.636, 0.0, 0.895], [0.259, 0.0, 0.364], [0.741, 0.5, 0.636], [0.895, 0.5, 0.259], [0.105, 0.0, 0.741]]}, "structure_after_relaxing": {"cell_angstrom": [[10.3772, 0.0, 0.1609], [0.0, 4.701, 0.0], [-5.0498, 0.0, 9.1075]], "symbols": ["Au", "Pd", "Pd", "Au", "Au", "Pd", "Pd", "Pd", "Pd", "Pd", "Au", "Au", "Au", "Au", "Au", "Au", "Au", "Au", "Au", "Pd", "In", "In", "In", "In", "In", "In"], "fractional_positions": [[0.66381, 0.5, 0.33467], [0.33323, -0.0, 0.66438], [0.58997, 0.5, 0.02549], [0.40912, -0.0, 0.97453], [0.56633, -0.0, 0.58526], [0.43461, 0.5, 0.41542], [0.97511, 0.5, 0.57007], [0.02601, -0.0, 0.4249], [0.13051, 0.5, 0.18791], [0.87275, -0.0, 0.8147], [0.94728, -0.0, 0.12195], [0.05399, 0.5, 0.87708], [0.8259, 0.5, 0.9529], [0.17429, -0.0, 0.04782], [0.20465, 0.5, 0.49424], [0.79553, -0.0, 0.50483], [0.71395, -0.0, 0.20162], [0.28475, 0.5, 0.79902], [0.51186, 0.5, 0.71873], [0.47803, -0.0, 0.27727], [0.36627, 0.5, 0.11916], [0.63521, -0.0, 0.89285], [0.26167, -0.0, 0.36285], [0.74599, 0.5, 0.64083], [0.90113, 0.5, 0.26823], [0.09803, -0.0, 0.72328]]}, "additives_sites": "One ordered arrangement, the lowest that the learned potential PET-MAD found on relaxing candidates. It also gave the starting volume.", "unused_percentage": "Where the design's additive is \"none\", nothing is added, and the percentage beside it has no effect.", "run_times": ["search of arrangements with the learned potential PET-MAD (26 atoms): 129 s on 16 vCPUs (AMD EPYC).", "r²SCAN relaxation of the cell, 2 runs (26 atoms): 441 to 712 s each on 16 vCPUs (AMD EPYC, Intel Xeon).", "r²SCAN bands in the DFT code (26 atoms): 852 s on 16 vCPUs (Intel Xeon)."]}